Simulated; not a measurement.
{"formula": "Nd3Au3Sb4", "space_group": "I-43d", "property": "lattice thermal conductivity", "of": {"temperature_K": 300}, "method": {"name": "the phonons' Boltzmann equation with three-phonon, four-phonon and isotope scattering, and wave-like tunnelling between branches, on forces from r²SCAN+rVV10", "program": "Our DFT code, phono3py 4.13 and FourPhonon 1.3, with our own scripts for the force constants and the isotopes' scattering", "known_error": "In our test of r²SCAN near 300 K on 44 crystals that are bonded in three dimensions, it lay typically 13% above single crystals' measured values and 50% above polycrystals', and one in ten was off by a factor of 2. Our tests used an earlier version of our scripts."}, "notes": ["The crystal is taken as perfectly ordered, and any mixing of its elements on one kind of site, as in a solid solution, would usually lower the conductivity, and greatly if their masses differ widely.", "The conductivity is a mean over directions, for the perfect lattice as it is at 0 K, whether or not that survives to this temperature.", "The force constants were fitted to the forces in 50 randomly displaced supercells, with Born charges found by perturbation theory in our DFT code with r²SCAN.", "The strongest bonds set the cubic forces' share, which says little of a loosely held atom.", "The carriers' medians are weighted by the heat that each mode carries, and that of the free path needn't be the product of the other two. These medians follow whichever modes still carry the heat, so more scattering can raise them.", "Branches are counted from the lowest at each wavevector.", "The phonons' mesh has 343 wavevectors, and a listed mode's share of the heat is that of all its equivalent wavevectors together. The modes nearest Γ also stand for the longer waves that the mesh misses, so their shares, and those of the lowest frequencies, depend on the mesh.", "Tunnelling between branches is in the conductivity, and is left out of the shares of the heat and of the medians.", "The 4f levels of Nd, which scatter phonons and hold heat in a real crystal, are left out.", "Wavevectors q are in the reciprocal axes of the conventional cell.", "Our tests of these vibrations against measurement had no crystal with a partly filled 4f shell in the core.", "The values leave out spin–orbit coupling.", "The remaining notes are on the crystal's structure and ground state.", "Nd is calculated as trivalent, with its 4f electrons held in the core, so their moment and levels are left out. Its PAW file is pslibrary's, regenerated with an added f projector that was set by agreement with VASP.", "Without spin–orbit coupling, a narrow gap in r²SCAN+rVV10 of a compound of Sb, Te, Hg or Tl can be too wide as well as too narrow.", "With spin–orbit coupling a gap in r²SCAN+rVV10 is usually too narrow, so it needn't be nearer the real one than the gap without.", "The ground state's values with spin–orbit coupling are our DFT code's without it, plus the changes that VASP finds in r²SCAN, since our DFT code can't add it with our PAW files that hold 4f electrons in the core."], "caution": "The crystal's structure or ground state is in some doubt; see the notes after the results.", "values": {"conductivity_W_per_m_K": 1.8, "isotopically_pure_conductivity_W_per_m_K": 1.8, "conductivity_in_100_nm_grains_W_per_m_K": 1.1, "frequency_below_which_heat_is_carried_in_100_nm_grains_cm-1": {"50%": 35, "90%": 95}, "percent_of_heat_by_the_lowest_three_branches_in_100_nm_grains": 76, "lattice_thermal_diffusivity_mm2_per_s": 1.1, "isochoric_heat_capacity_MJ_per_m3_K": 1.61, "heat_carriers": {"median_free_path_nm": null, "median_speed_km_per_s": 2.0, "median_lifetime_ps": null, "percent_of_heat_capacity_that_carries_half_the_heat": null}, "frequency_below_which_heat_is_carried_cm-1": {"50%": 28, "90%": 67}, "percent_of_heat_by_frequency_cm-1": {"0 to 20": 19, "20 to 40": 53, "40 to 60": 17, "60 to 80": 4, "80 to 100": 2, "100 to 120": 2, "over 120": 3}, "percent_of_heat_by_branch": {"1": 29, "2": 23, "3": 33, "4": 1, "5": 0, "6": 1, "7 to 60": 13}, "modes_that_carry_the_most_heat": [{"branch": 3, "at": "q = (1/7, 1/7, 0)", "equivalent_wavevectors": 12, "frequency_cm-1": 26, "speed_km_per_s": 3.7, "lifetime_ps": null, "percent_of_heat": null}, {"branch": 1, "at": "q = (1/7, 1/7, 0)", "equivalent_wavevectors": 12, "frequency_cm-1": 14, "speed_km_per_s": 2.0, "lifetime_ps": null, "percent_of_heat": null}, {"branch": 3, "at": "q = (2/7, 1/7, 1/7)", "equivalent_wavevectors": 24, "frequency_cm-1": 43, "speed_km_per_s": 3.2, "lifetime_ps": null, "percent_of_heat": null}, {"branch": 2, "at": "q = (1/7, 1/7, 0)", "equivalent_wavevectors": 12, "frequency_cm-1": 15, "speed_km_per_s": 2.1, "lifetime_ps": null, "percent_of_heat": null}, {"branch": 3, "at": "q = (2/7, 0, 0)", "equivalent_wavevectors": 6, "frequency_cm-1": 35, "speed_km_per_s": 3.5, "lifetime_ps": null, "percent_of_heat": null}, {"branch": 1, "at": "q = (2/7, 1/7, 1/7)", "equivalent_wavevectors": 24, "frequency_cm-1": 24, "speed_km_per_s": 1.8, "lifetime_ps": null, "percent_of_heat": null}, {"branch": 2, "at": "q = (2/7, 1/7, 1/7)", "equivalent_wavevectors": 24, "frequency_cm-1": 24, "speed_km_per_s": 1.8, "lifetime_ps": null, "percent_of_heat": null}, {"branch": 1, "at": "q = (3/7, 2/7, 1/7)", "equivalent_wavevectors": 48, "frequency_cm-1": 33, "speed_km_per_s": 1.5, "lifetime_ps": null, "percent_of_heat": null}], "heat_capacity_weighted_anharmonic_linewidth_percent_of_frequency": 1.3, "cubic_forces_at_classical_thermal_displacements_percent_of_harmonic": 19, "four_phonon_percent_of_heat_carrying_phonons_scattering": 4, "tunnelling_percent_of_conductivity": 8}, "structure": {"cell": {"a": 10.028}, "sites": [["Nd", "12a", 0.375, 0, 0.25], ["Au", "12b", 0.875, 0, 0.25], ["Sb", "16c", 0.0857, 0.0857, 0.0857]], "relaxed_in": "r²SCAN+rVV10", "starting_structure": "a calculated one from the Open Quantum Materials Database"}, "ground_state": {"method": "r²SCAN+rVV10", "program": "our DFT code", "energy_above_hull_meV_per_atom": 0, "magnetic_order_without_4f_moments": "none"}, "notes_on_the_results": {"notes": ["The isotopes' scattering is by Tamura's formula, with each atom's density of modes from our own sum over 16,666 wavevectors, in place of phono3py's widths. The Boltzmann equation's time includes two further solutions that were made as checks.", "The conductivity may not be converged, since the mesh of phonons has only 343 wavevectors.", "In a piezoelectric crystal single modes' lifetimes are sensitive to the dynamical quadrupoles, which are left out. So the listed modes have no lifetimes or shares of the heat, and only the speed is given for the carriers.", "The conductivity would be 4% higher without four-phonon scattering, and unchanged in the relaxation-time approximation.", "Our own correction for the longest sound waves, which phono3py's mesh samples poorly, gives 18% of the conductivity.", "The grains' walls are taken to scatter every phonon. The conductivity in grains includes 0.14 W/(m K) of tunnelling, which was calculated again with the walls' scattering added to the modes' widths.", "Tunnelling isn't calculated again for the mean values without four-phonon scattering and with one isotope of each element, but is held at 0.14 W/(m K).", "By the fitted force constants, the lowest optical mode at Γ is 52 cm⁻¹, with 61% of its kinetic energy on Au, 29% on Nd and 10% on Sb; and the lowest mode of the waves that double the cell, at N, is 41 cm⁻¹, moving the atoms mostly across the wavevector, with 48% of its kinetic energy on Au, 30% on Nd and 22% on Sb. A mode can be low because its atoms are heavy, so these shares needn't show which atom is held most loosely.", "A separate calculation of its harmonic spectrum, by frozen waves, found no imaginary mode at its own wavevectors.", "The remaining notes are on the crystal's structure and ground state.", "The ground state's band edges weren't searched for again with spin–orbit coupling, so its gap with that may be too wide."]}, "run_times": {"this_property": ["Drawing of randomly displaced supercells: 1 s on 4 vCPUs (Intel Xeon).", "Our DFT code, r²SCAN+rVV10 single point, 54 runs: from 17 s (60 atoms, 4 k-points) to 3.1 min (100 atoms, 12 k-points) on 16 vCPUs (AMD EPYC), summing to 34 min.", "Our DFT code, r²SCAN DFPT permittivity and Born charges with their ground state (20 atoms, 4×4×4 k-mesh, 8×8×8 k-mesh for the field's response in a reduced basis): 5.0 min on 16 vCPUs (AMD EPYC).", "phono3py and FourPhonon, phonon Boltzmann transport with three-phonon scattering and randomly sampled four-phonon processes, after a fit of force constants to given forces (20 atoms, 343 three-phonon q-points): 2.1 min on 16 vCPUs (AMD EPYC).", "Together these used 11 vCPU-hours."]}}